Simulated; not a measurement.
{"property": "how strain changes a hop's barrier", "host": "rutile GeO2", "formula": "GeO2", "defect": "an interstitial Be", "symbol": "Be_i", "method": "Plane-wave PAW DFT, in a supercell of 144 sites with one k-point away from Γ, Gaussian smearing of 0.01 eV and no symmetry, at 0 K and without vibrations, dispersion or spin–orbit coupling. The starts are the lowest form and the highest saddle of the lowest path for long-range travel that a search with elastic bands had found in r²SCAN, without strain and with an older build. r²SCAN relaxed the atoms to 0.005 eV/Å without strain, and to 0.01 at each strain of the series. The saddle, to twice those forces, came from a minimum-mode search that tested its curvature and order once but not its ends, and was mostly followed by relaxations across that mode and our own Newton steps along it. HSE06 and PBEsol each moved the atoms again, without strain. Each method has its own lattice and elastic constants, and its cutoff's middle is 570 eV in r²SCAN, 510 eV in HSE06 and 510 eV in PBEsol. Each relaxed cell was searched for lower electronic states. A strained one starts from the unstrained structure and magnetic order, so another form may come lower under strain. Dipoles come from the stress less the perfect supercell's, averaged over the defect's own symmetry. Charged formation energies have Kumagai and Oba's correction, with r²SCAN's static permittivity and its slope in the strain. Their dipoles take the band edge's own slope, in place of the program's estimated offset. A barrier is a plain difference of energies.", "known_error": "This kind missed its check against measurements. The main methods missed five measured migration volumes, all small, by 93% of their mean size on average. Only one was in a host with a gap, germanium, where r²SCAN has the right sign but over twice the size. No saddle's anisotropy was checked. A migration volume can depend on the supercell's size, mostly in oxides and Ge. In r²SCAN a larger supercell changed 13 of 77 migration volumes by over 10% and 0.5 Å³, with a median of 19% among those. Ten of them were among the 32 in oxides, and two among the five in Ge.", "definitions": "Strain and stress are positive in tension. The conventional cell's a lies along x and its b in the plane of x and y, and tensors are listed as xx, yy, zz, yz, xz and xy. The elastic dipole is minus the formation energy's slope in the strain, with the atoms' chemical potentials fixed. The relaxation volume is that energy's slope in the pressure, where 1 Å³ is 6.24 meV/GPa. It's the crystal's change of volume at a fixed number of sites. An atom's listed neighbours are only its nearest, and may leave out bonds that are over about a tenth longer. A charged defect's values depend on where its electrons go, and have the Fermi level tied to the valence band's top unless they name the conduction band. Where a strain splits either edge, dipoles and slopes take its mean. The barrier is the saddle's energy over the lowest form's, which needn't lie beside it, and leaves out the defect's formation. The migration dipole is the saddle's less the mean over the lowest form's orientations, and a positive migration volume means that pressure raises the barrier. Under biaxial strain the crystal is a film on the named plane with a free face, and under uniaxial stress a bar along the named direction with free sides, both by linear elasticity. Slopes are for the printed orientation under each equivalent plane or direction. The series takes at each sign the one that lowers the energy most, as if the defect could turn, and does so for the form and the saddle separately, so it gives the easiest copy of this hop, which needn't be enough for long-range travel. The barrier's slopes hold only while a strain splits the lowest form's orientations by less than kT.", "notes": ["This charge needn't be the stable one at a given Fermi level.", "Without strain, one such path runs only along one line, or any equivalent one, and the search found none as low that spreads further."], "host_crystal": {"space_group": "P4_2/mnm", "a_b_c_Å": {"r²SCAN": [4.412, 4.412, 2.87], "HSE06": [4.408, 4.408, 2.861], "PBEsol": [4.428, 4.428, 2.884]}, "volume_per_atom_Å3": {"r²SCAN": 9.31, "HSE06": 9.27, "PBEsol": 9.42}, "bulk_modulus_GPa": {"r²SCAN": 241, "HSE06": 244, "PBEsol": 220}, "elastic_constants_in_r²SCAN_GPa": {"C11": 324, "C12": 181, "C13": 177, "C33": 581, "C44": 157, "C66": 259}, "band_gap_eV": {"r²SCAN": 2.5, "HSE06": 3.85, "PBEsol": 1.58}, "gap_under_pressure_meV_per_GPa": {"r²SCAN": 51.4, "HSE06": 52.8, "PBEsol": 51.4}}, "lowest_form": {"charge": 2, "net_spin_μB": 0, "structure_in_r²SCAN": {"point_group_within_0.1_Å": "-4", "in_words": "One Be lies between the sites, with 4 O at 1.62 Å.", "nearest_atoms_Å": ["Be 0.00 0.00 0.00", "O -1.24 0.78 0.68", "O -0.78 -1.24 -0.68", "O 1.24 -0.78 0.68", "O 0.78 1.24 -0.68"]}, "Bader_charges_and_volumes_in_r²SCAN": "Be +1.75 e and 1.3 Å³; the perfect host's Ge +2.61 e and 5.9 Å³; the perfect host's O -1.31 e and 11.0 Å³", "elastic_dipole_eV": {"r²SCAN": [11.6, 11.6, 7.5, 0.0, 0.0, 0.0], "HSE06": [11.6, 11.6, 7.2, 0.0, 0.0, 0.0], "PBEsol": [10.9, 10.9, 7.2, 0.0, 0.0, 0.0]}, "relaxation_volume_Å3": {"r²SCAN": 7.3, "HSE06": 7.2, "PBEsol": 7.6}, "relaxation_volume_with_the_Fermi_level_at_the_conduction_band_Å3": {"r²SCAN": 23.8, "HSE06": 24.1, "PBEsol": 24.0}}, "saddle": {"charge": 2, "net_spin_μB": 0, "structure_in_r²SCAN": {"point_group_within_0.1_Å": "m", "in_words": "One Be lies between the sites, with 2 O at 1.58 Å, 2 O at 1.75 Å and 1 Ge at 2.27 Å. The host's other largest moves are Ge by 0.34 Å.", "nearest_atoms_Å": ["Be 0.00 0.00 0.00", "O 0.52 -1.49 0.00", "O -1.10 1.13 0.00", "O 1.00 0.60 -1.31", "O 1.00 0.60 1.30", "Ge 2.26 -0.17 0.00"]}, "Bader_charges_and_volumes_in_r²SCAN": "Be +1.76 e and 1.3 Å³", "elastic_dipole_eV": {"r²SCAN": [12.7, 14.2, 4.4, 0.0, 0.0, 1.2], "HSE06": [12.9, 14.2, 4.1, 0.0, 0.0, 1.3], "PBEsol": [11.1, 13.6, 4.0, 0.0, 0.0, 1.0]}, "relaxation_volume_Å3": {"r²SCAN": 8.0, "HSE06": 8.0, "PBEsol": 8.1}, "relaxation_volume_with_the_Fermi_level_at_the_conduction_band_Å3": {"r²SCAN": 24.5, "HSE06": 24.9, "PBEsol": 24.6}}, "hop": {"largest_moves_between_its_ends": "Be by (0.0, 0.0, -1.4) Å", "barrier_eV": {"r²SCAN": 0.65, "HSE06": 0.64, "PBEsol": 0.6}, "migration_dipole_eV": {"r²SCAN": [1.1, 2.6, -3.1, 0.0, 0.0, 1.2], "HSE06": [1.3, 2.6, -3.1, 0.0, 0.0, 1.3], "PBEsol": [0.1, 2.7, -3.2, 0.0, 0.0, 1.0]}, "migration_volume_Å3": {"r²SCAN": 0.7, "HSE06": 0.8, "PBEsol": 0.5}, "slopes_of_the_barrier": {"meV_per_%_of_biaxial_strain": {"(0 0 1)": {"r²SCAN": -57, "HSE06": -58, "PBEsol": -48}}, "meV_per_%_of_strain_under_uniaxial_stress": {"[1 0 0]": {"r²SCAN": -4, "HSE06": -6, "PBEsol": 8}, "[0 1 0]": {"r²SCAN": -26, "HSE06": -25, "PBEsol": -31}}}, "classical_rates_with_an_assumed_prefactor_of_1e13_per_s": {"at_400_°C": {"log10_of_hops_per_s": {"r²SCAN": 8.2, "HSE06": 8.2, "PBEsol": 8.5}, "factor_at_1_GPa_of_pressure": {"r²SCAN": 0.93, "HSE06": 0.92, "PBEsol": 0.94}, "range_of_the_methods_in_decades": 0.3}}}, "agreement_of_the_methods": "Each of the defect's volumes and slopes has 3 methods. Of the 7 that aren't close to zero, they agree on every sign, and their range is a median 4% of the largest size.", "series_in_r²SCAN": {"hydrostatic_pressure": {"volume_change_%": [-1.5, 0.0, 1.5], "pressure_GPa": [3.79, 0.0, -3.44], "lowest_form": {"mean_distance_from_Be_to_its_4_nearest_O_Å": [1.611, 1.617, 1.624]}, "saddle": {"mean_distance_from_Be_to_its_4_nearest_O_Å": [1.665, 1.664, 1.665]}, "barrier_eV": [0.659, 0.645, 0.627]}, "biaxial_strain_on_(0 0 1)": {"strain_%": [-2.0, -1.0, 0.0, 1.0, 2.0], "stress_GPa": [-8.91, -4.21, 0.0, 3.72, 6.98], "volume_change_per_unit_strain": 1.39, "lowest_form": {"mean_distance_from_Be_to_its_4_nearest_O_Å": [1.6, 1.609, 1.617, 1.627, 1.638]}, "saddle": {"mean_distance_from_Be_to_its_4_nearest_O_Å": [1.661, 1.664, 1.664, 1.665, 1.665]}, "barrier_eV": [0.745, 0.698, 0.645, 0.585, 0.517]}, "uniaxial_stress_along_[1 0 0]_unless_another_is_named": {"strain_%": [-1.0, 0.0, 1.0], "stress_GPa": [-2.09, 0.0, 2.06], "volume_change_per_unit_strain": 0.37, "lowest_form": {"mean_distance_from_Be_to_its_4_nearest_O_Å": [1.615, 1.617, 1.62]}, "saddle": {"direction": ["[1 0 0]", null, "[0 1 0]"], "mean_distance_from_Be_to_its_4_nearest_O_Å": [1.676, 1.664, 1.676]}, "barrier_eV": [0.644, 0.645, 0.618]}}, "run_times": ["r²SCAN relaxation and search for lower states of the perfect supercell, in the DFT code (144 atoms): 155 s on 8 vCPUs (Intel Xeon).", "r²SCAN relaxation and search for lower states, in the DFT code (145 atoms): 170 s on 8 vCPUs (AMD EPYC 9755).", "r²SCAN relaxations and searches for lower states under strain of the perfect supercell, in the DFT code, 4 runs (144 atoms): 183 to 333 s each on 8 vCPUs (AMD EPYC).", "r²SCAN relaxations and searches for lower states under strain, in the DFT code (145 atoms): 940 s on 8 vCPUs (AMD EPYC 9755).", "r²SCAN saddle search and search for lower states, in the DFT code (145 atoms): 988 s on 8 vCPUs (AMD EPYC 9755).", "r²SCAN saddle searches and searches for lower states under strain, in the DFT code (145 atoms): 1,234 s on 8 vCPUs (AMD EPYC 9755).", "HSE06 relaxation and search for lower states of the perfect supercell, in the DFT code (144 atoms): 21 s on one H200.", "HSE06 relaxation and search for lower states, in the DFT code (145 atoms): 24 s on one H100.", "HSE06 saddle search and search for lower states, in the DFT code (145 atoms): 26 s on one H100.", "PBEsol relaxation and search for lower states of the perfect supercell, in the DFT code (144 atoms): 51 s on 8 vCPUs (AMD EPYC).", "PBEsol relaxation and search for lower states, in the DFT code (145 atoms): 74 s on 8 vCPUs (AMD EPYC 9755).", "PBEsol saddle search and search for lower states, in the DFT code (145 atoms): 116 s on 8 vCPUs (AMD EPYC 9755)."]}